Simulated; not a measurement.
{"formula": "Y4AuAl12", "space_group": "Im-3m", "property": "surface energy and work function", "of": {"face": "(1 0 0)", "terminations": ["half a plane of Al, with Y4Al2 at 0.44 Å beneath it as cut", "half a plane of Al, with AuAl8 at 1.72 Å beneath it as cut"]}, "method": {"name": "r²SCAN on a slab", "program": "dft", "known_error": "In our r²SCAN tests, work functions were 0.2 eV too low on average and up to 0.7 (37 faces of 16 crystals), and five elements' mean surface energies within 21% of measurement; compounds' are untested."}, "notes": ["The surface stress is rough: in our test on one face of a metal, it went from 0.8 to 1.9 N/m with the mesh and the thickness.", "The cut leaves half of one plane on each side, and a face that ends in a whole plane can have very different values.", "The cut breaks 24.0 Y–Al (3.06 to 3.09 Å), 13.3 Al–Al (2.77 to 3.06 Å) and 2.0 Au–Al (2.61 Å) bonds per nm², for the two new faces together.", "The slab's two sides differ, so its energy and stress are their means, and any pair of numbers is in the order of the terminations.", "The slab is bare and stoichiometric. A learned potential (PET-OMat) chose its cut and starting positions, from which r²SCAN relaxed it, with its middle held. A reconstruction may have been missed, and no other thickness was tried.", "The values leave out spin–orbit coupling."], "values": {"mean_surface_energy_J_per_m2": 1.31, "work_function_eV": [3.29, 4.29], "mean_tensile_surface_stress_averaged_over_directions_N_per_m": 2.0, "outer_atoms_move_out_from_slab_middle_A": [{"Al": 0.06}, {"Al": -0.26}]}, "structure": {"cell": {"a": 8.661}, "sites": [["Y", "8c", 0.25, 0.25, 0.25], ["Au", "2a", 0, 0, 0], ["Al", "12d", 0.25, 0, 0.5], ["Al", "12e", 0.301, 0, 0]], "relaxed_in": "r²SCAN", "starting_structure": "a calculated one from the Alexandria database", "slab": {"atoms": 102, "thickness_A": 13.0, "surface_cell": {"a": 8.66, "b": 17.32, "gamma": 90.0}}}, "ground_state": {"method": "r²SCAN", "program": "dft", "energy_above_hull_meV_per_atom": 19, "magnetic_order": "none"}, "notes_on_the_results": {"notes": ["Another cut of this face gives 1.28 J/m², as the mean of its two sides."]}, "run_times": {"this_property": ["The learned potential PET-OMat, first guess at the structure, which DFT may not use (17 atoms): 9 s on 4 vCPUs (AMD EPYC).", "The learned potential PET-OMat, screening and relaxations of candidate slabs, 3 runs (at most 112 atoms): from 82 s (1 face) to 2.0 min (8 faces) on 16 vCPUs, summing to 4.8 min.", "r²SCAN relaxation in a fixed cell, 5 runs (cell with vacuum): from 43 s (51 atoms, 25 k-points, 6 steps) to 6.3 min (102 atoms, 15 k-points, 7 steps) on 16 vCPUs (Intel Xeon), summing to 11 min.", "r²SCAN single point, 10 runs: from 32 s (34 atoms, 352 k-points) to 4.3 min (102 atoms, 28 k-points, cell with vacuum) on 16 vCPUs, summing to 15 min.", "Together these used 8.3 vCPU-hours.", "These runs were for 5 cuts of its faces together."]}}